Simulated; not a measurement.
{"formula": "V2OF5", "space_group": "P1", "property": "band gap and magnetic moments under pressure", "method": {"name": "r²SCAN+U (U = 1 eV on V), from cells of slightly less and more volume with the shape and atoms relaxed, at 0 K", "program": "dft", "known_error": "In our tests of r²SCAN on nine mostly stiff crystals without moments, the gap's dE/d ln V was on average 1.0 eV from the measured one and its dE/dP 7 meV per GPa, though a soft crystal's error per GPa can be many times that, and those tests say nothing of a magnet's slopes."}, "notes": ["The remaining notes are on the crystal's structure and ground state.", "In our tests on five chlorides and bromides, the gap in r²SCAN with a U was up to 1.5 eV too narrow. We have tested no fluoride, whose gap may be several eV too narrow.", "r²SCAN+U can choose the wrong magnetic order, or give one to a crystal that really has none."], "caution": "Some of these results are doubtful; see the notes after them.", "structure": {"cell": {"a": 5.323, "b": 7.401, "c": 8.789, "alpha": 113.54, "beta": 106.06, "gamma": 93.08}, "sites": [["V", "1a", 0, 0, 0], ["V", "1a", 0.0102, 0.5023, 0.0043], ["V", "1a", 0.3167, 0.8489, 0.685], ["V", "1a", 0.3606, 0.3374, 0.6613], ["V", "1a", 0.639, 0.6677, 0.3219], ["V", "1a", 0.6675, 0.1733, 0.3426], ["O", "1a", 0.2179, 0.9696, 0.8549], ["O", "1a", 0.3748, 0.6216, 0.1526], ["O", "1a", 0.555, 0.3141, 0.5413], ["F", "1a", 0.0333, 0.2933, 0.4728], ["F", "1a", 0.0395, 0.2881, 0.0753], ["F", "1a", 0.1056, 0.3535, 0.8024], ["F", "1a", 0.2858, 0.0503, 0.5967], ["F", "1a", 0.2992, 0.0458, 0.2027], ["F", "1a", 0.374, 0.6226, 0.7447], ["F", "1a", 0.4488, 0.6937, 0.4855], ["F", "1a", 0.6314, 0.3825, 0.2677], ["F", "1a", 0.6273, 0.3793, 0.8752], ["F", "1a", 0.695, 0.9621, 0.8036], ["F", "1a", 0.7093, 0.9579, 0.4122], ["F", "1a", 0.7615, 0.0125, 0.1337], ["F", "1a", 0.9028, 0.6543, 0.2038], ["F", "1a", 0.9567, 0.7121, 0.9312], ["F", "1a", 0.9677, 0.7092, 0.5239]], "relaxed_in": "r²SCAN+U (U = 1 eV on V)", "starting_structure": "a calculated one from the Materials Project"}, "values": {"gap_slope_with_pressure_meV_per_GPa": 10.6, "gap_slope_with_log_volume_eV": -0.26, "least_direct_gap_slope_with_log_volume_eV": -0.22, "log_moment_slope_with_log_volume": 0.03, "hydrostatic_bulk_modulus_GPa": 24.6}, "ground_state": {"method": "r²SCAN+U", "program": "dft", "energy_above_hull_meV_per_atom": 0, "band_gap_eV": 1.17, "magnetic_order": "antiferromagnetic"}, "notes_on_the_results": {"notes": ["With 2% less and more volume (steps of 0.02 in ln V), and the shape and atoms relaxed, in the same magnetic order, the pressure changes by +0.52 and −0.46 GPa, which is a bulk modulus of 24.6 GPa. Each 1% of volume changes a by 0.12%, b by 0.33% and c by 0.52%, and the angles too.", "The r²SCAN+U gap changes by +6 meV when squeezed and by −5 meV when stretched, so dE/d ln V is −0.26 eV and dE/dP is 10.6 meV per GPa.", "The least direct gap changes by +6 meV when squeezed and by −3 meV when stretched, so its dE/d ln V is −0.22 eV and its dE/dP is 9.0 meV per GPa. The two sides differ, so that slope is rough.", "The integral of the spin density's size, which is 0.44 μB per atom, changes by −0.07% when squeezed and by +0.05% when stretched, so d ln m/d ln V is 0.03.", "A slope of under 1 eV in the volume is within the method's error, so even its sign is unsure."]}, "run_times": {"this_property": ["r²SCAN+U relaxation in a fixed cell, 9 runs (48 atoms, 72 k-points, spin-polarised): from 5.9 min to 32 min (both of those: 5 steps) on 16 vCPUs, summing to 3.1 h.", "r²SCAN+U single point with band energies, 3 runs (48 atoms, 72 k-points, spin-polarised): from 72 s to 1.9 min (both of those: bands at 35 k-points) on 16 vCPUs (AMD EPYC), summing to 4.8 min.", "Together these used 51 vCPU-hours."]}}